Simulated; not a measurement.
{"formula": "V7O13", "space_group": "P1", "property": "Bader charges", "method": {"name": "r²SCAN+U (U = 1 eV on V), with Bader's analysis of the density", "program": "our DFT code", "known_error": "In our tests on over 100 crystals, our DFT code's and VASP's mean charges of an element differed by 0.01 e in the median, and by about 0.3 e at most, in perchlorates, where our DFT code's match a calculation with all the electrons."}, "notes": ["Sites are numbered by element in the order of the structure's list, and are given only where an element's atoms differ by 0.05 e or more.", "A Bader charge is not an oxidation state: in a salt it's usually smaller, and in an alloy it also counts how the atoms share the space.", "Our own script averages the atoms' charges, and gives any maximum of the density on a bond between two like atoms of a non-metal or metalloid to those atoms.", "The remaining notes are on the crystal's structure and ground state.", "In our tests on oxides, the gap in r²SCAN with a U missed measured ones by 0.5 eV on average, and was about as often too wide as too narrow.", "r²SCAN+U can choose the wrong magnetic order, or give one to a crystal that really has none."], "values": {"mean_charges_e": {"V": 2.14, "O": -1.15}, "charges_of_unlike_sites_e": {"V1": 2.05, "V2": 2.18, "V3": 2.22, "V4": 2.18, "V5": 2.18, "V6": 2.19, "V7": 2.02, "V8": 2.18, "V9": 2.17, "V10": 2.15, "V11": 2.05, "V12": 2.05, "V13": 2.17, "V14": 2.17, "O1": -1.15, "O2": -1.12, "O3": -1.14, "O4": -1.09, "O5": -1.08, "O6": -1.08, "O7": -1.17, "O8": -1.17, "O9": -1.11, "O10": -1.09, "O11": -1.13, "O12": -1.11, "O13": -1.14, "O14": -1.16, "O15": -1.22, "O16": -1.14, "O17": -1.24, "O18": -1.16, "O19": -1.22, "O20": -1.08, "O21": -1.14, "O22": -1.22, "O23": -1.16, "O24": -1.24, "O25": -1.13, "O26": -1.23}, "mean_basin_volumes_Å3": {"V": 7.2, "O": 11.6}}, "structure": {"cell": {"a": 5.478, "b": 6.966, "c": 11.205, "alpha": 96.47, "beta": 89.62, "gamma": 108.21}, "sites": [["V", "1a", 0, 0, 0], ["V", "1a", 0.002, 0.2068, 0.2571], ["V", "1a", 0.1692, 0.2186, 0.5595], ["V", "1a", 0.1795, 0.714, 0.567], ["V", "1a", 0.3723, 0.2443, 0.8452], ["V", "1a", 0.4167, 0.7606, 0.8579], ["V", "1a", 0.5748, 0.4688, 0.4107], ["V", "1a", 0.5726, 0.7701, 0.1524], ["V", "1a", 0.5788, 0.9828, 0.413], ["V", "1a", 0.5852, 0.2721, 0.1446], ["V", "1a", 0.7832, 0.4893, 0.698], ["V", "1a", 0.7799, 0.9886, 0.7028], ["V", "1a", 0.9846, 0.5041, 0.9868], ["V", "1a", 0.9957, 0.7079, 0.2637], ["O", "1a", 0.0252, 0.0848, 0.8432], ["O", "1a", 0.0784, 0.9606, 0.5966], ["O", "1a", 0.1191, 0.7772, 0.9526], ["O", "1a", 0.1626, 0.6625, 0.7159], ["O", "1a", 0.2067, 0.7909, 0.3833], ["O", "1a", 0.2466, 0.6526, 0.1484], ["O", "1a", 0.2763, 0.4805, 0.5009], ["O", "1a", 0.2871, 0.4822, 0.9082], ["O", "1a", 0.3326, 0.3232, 0.2607], ["O", "1a", 0.3713, 0.1808, 0.0259], ["O", "1a", 0.4196, 0.3208, 0.6926], ["O", "1a", 0.4636, 0.1885, 0.456], ["O", "1a", 0.4926, 0.0236, 0.8102], ["O", "1a", 0.5418, 0.8827, 0.5618], ["O", "1a", 0.5953, 0.0419, 0.2297], ["O", "1a", 0.6373, 0.8492, 0.997], ["O", "1a", 0.6633, 0.7301, 0.3232], ["O", "1a", 0.6769, 0.718, 0.7582], ["O", "1a", 0.7381, 0.5585, 0.1108], ["O", "1a", 0.7583, 0.4152, 0.8721], ["O", "1a", 0.8197, 0.5643, 0.5336], ["O", "1a", 0.8424, 0.4202, 0.2946], ["O", "1a", 0.8982, 0.2596, 0.6528], ["O", "1a", 0.9179, 0.2553, 0.0811], ["O", "1a", 0.9311, 0.1242, 0.4112], ["O", "1a", 0.9892, 0.9366, 0.1783]], "relaxed_in": "r²SCAN+U (U = 1 eV on V)", "starting_structure": "a calculated one from the Materials Project"}, "ground_state": {"method": "r²SCAN+U", "program": "our DFT code", "energy_above_hull_meV_per_atom": 4, "magnetic_order": "ferromagnetic"}, "run_times": {"this_property": ["Our DFT code, r²SCAN+U single point with Bader charges (40 atoms, 105 k-points, spin-polarised): 5.5 min on 16 vCPUs (AMD EPYC)."]}}